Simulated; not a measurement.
{"formula": "Zr6C5", "space_group": "C2/c", "property": "relaxed structure and formation energy", "method": {"name": "r²SCAN", "program": "dft", "known_error": "On alloys and other crystals with few anions or none in our tests, it missed measured formation enthalpies by 0.05 eV per atom and volumes by 1.5% on average. Its competing phases and elements may have used any of our builds. Put on one zero, their energies agreed within 0.13 meV per atom in nine of ten, but about one magnetic run in fifty ended in another state."}, "notes": ["A learned potential took the relaxation's first steps, and DFT finished it. No distortion of lower symmetry was looked for, except any that an order of spins or orbitals brings, so the crystal may be unstable against one.", "The hull is built from a list of measured and predicted phases of these elements, in the same method. Most of those were relaxed by a learned potential and then loosely by DFT, which in a few left the potential's cell as it was.", "In our tests the cohesive energies of 22 transition metals missed by 0.4 eV per atom on average, and a compound carries its elements' errors in proportion.", "The states at the Fermi level are averaged over about 0.1 eV.", "A label such as Zr1 counts that element's sites, in the structure's order.", "The formation energy is relative to ω-Zr (lower in r²SCAN than its usual form) and graphite."], "values": {"formation_energy_eV_per_atom": -0.975, "energy_above_hull_meV_per_atom": 0, "cohesive_energy_eV_per_atom": 7.54, "band_gap_eV": 0.0, "states_at_fermi_level_per_eV_per_atom": 0.26, "unenhanced_sommerfeld_coefficient_mJ_per_K2_per_mol_of_atoms": 0.6, "density_g_per_cm3": 6.39, "volume_Å3_per_atom": 14.34, "magnetic_order": "none", "dimensions_of_bonding": 3, "is_polar": false, "nearest_neighbours_Å": {"Zr–C": 2.25}, "neighbours": {"Zr1, Zr2 and Zr3": "5 C at 2.25 to 2.39 Å and 12 Zr at 3.25 to 3.50 Å", "C1, C2, C3 and C4": "6 Zr at 2.25 to 2.39 Å"}, "lowest_mixture_of_other_formulas": [{"formula": "Zr10C9", "space_group": "C2/c", "share_of_atoms": 0.74, "formation_energy_eV_per_atom": -0.987, "structure_is_from": "the Materials Project"}, {"formula": "Zr3C2", "space_group": "Fddd", "share_of_atoms": 0.26, "formation_energy_eV_per_atom": -0.885, "structure_is_from": "OQMD"}], "energy_above_that_mixture_meV_per_atom": -14}, "structure": {"cell": {"a": 5.778, "b": 10.017, "c": 11.072, "beta": 100.09}, "sites": [["Zr", "8f", 0.1092, 0.0838, 0.123], ["Zr", "8f", 0.1303, 0.4092, 0.1187], ["Zr", "8f", 0.1319, 0.2417, 0.6232], ["C", "4c", 0.25, 0.25, 0], ["C", "4e", 0, 0.2501, 0.25], ["C", "4e", 0, 0.9168, 0.25], ["C", "8f", 0.2474, 0.0841, 0.5001]], "relaxed_in": "r²SCAN", "before_relaxation": {"source": "a calculated one from the Open Quantum Materials Database", "space_group": "C2/c", "cell": {"a": 5.786, "b": 10.028, "c": 11.092, "beta": 100.08}, "sites": [["Zr", "8f", 0.1099, 0.0838, 0.123], ["Zr", "8f", 0.1301, 0.4096, 0.1191], ["Zr", "8f", 0.1315, 0.2421, 0.6232], ["C", "4c", 0.25, 0.25, 0], ["C", "4e", 0, 0.2502, 0.25], ["C", "4e", 0, 0.9167, 0.25], ["C", "8f", 0.2478, 0.084, 0.5]]}}, "notes_on_the_results": {"notes": ["Through its 5 C, each Zr shares edges with 8 Zr, and corners with 9 Zr (Zr–C–Zr 94 to 180°).", "Another structure of this formula, one from Alexandria in space group C2/m, is level with the crystal, and has nearly the same volume.", "No lower state came from starting with parallel spins."]}, "run_times": {"relaxation_and_ground_state": ["The learned potential PET-MAD, first guess at the structure, which DFT may not use (22 atoms): 14 s on 4 vCPUs (AMD EPYC).", "r²SCAN single point (22 atoms, 30 k-points, spin-polarised): 27 s on 4 vCPUs (AMD EPYC).", "r²SCAN single point, 4 runs (22 atoms): from 9 s (108 k-points, light settings) to 23 s (300 k-points) on 16 vCPUs (AMD EPYC), summing to 62 s.", "r²SCAN relaxation (22 atoms, 147 k-points, 5 steps): 22 s on 16 vCPUs (AMD EPYC).", "r²SCAN single point with band energies (22 atoms, 144 k-points, bands at 223 k-points): 32 s on 16 vCPUs (AMD EPYC).", "Together these used 34 vCPU-minutes."]}}